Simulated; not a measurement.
{"formula": "CaRe2O8", "space_group": "P-3m1", "property": "spin–orbit splittings at the band edges", "method": {"name": "r²SCAN with spin–orbit coupling", "program": "dft", "known_error": "In our tests on 11 semiconductors with no atom heavier than tellurium, r²SCAN's split-off energies were typically 5% under the measured ones (in Carrier and Wei, arXiv:cond-mat/0403409), while its gaps are usually too narrow, and its spin splittings have had only one test against measurement (Sakano et al., arXiv:1205.3005)."}, "notes": ["The bands, and so the gap, were made self-consistent with spin–orbit coupling, with no atom moved.", "The crystal has an inversion, which with time reversal keeps every level twofold, so no band's spins are split.", "Coordinates of k are in the reciprocal axes of the conventional cell.", "The remaining notes are on the crystal's structure and ground state.", "The gap in r²SCAN+rVV10 is typically 20 to 30% too narrow, by our tests."], "caution": "The crystal's structure or ground state is in some doubt; see the notes after the results.", "structure": {"cell": {"a": 6.332, "c": 4.891}, "sites": [["Ca", "1a", 0, 0, 0], ["Re", "2d", "1/3", "2/3", 0.3481], ["O", "2d", "1/3", "2/3", 0.6976], ["O", "6i", 0.1827, 0.8173, 0.2418]], "relaxed_in": "r²SCAN+rVV10", "starting_structure": "a calculated one, made by putting other elements into a structure from the Materials Project or the Crystallography Open Database and relaxing it with the learned potential PET-OMat"}, "values": {"r²SCAN_gap_without_the_coupling_eV": 4.39, "r²SCAN_gap_with_the_coupling_eV": 4.37, "valence_top_at": "near k = (0, 0.33, 0.42)", "conduction_bottom_at": "A", "valence_spin_splitting_meV": 0, "valence_spin_splitting_coefficient_α_eV_Å": 0, "conduction_spin_splitting_meV": 0, "conduction_spin_splitting_coefficient_α_eV_Å": 0}, "ground_state": {"method": "r²SCAN+rVV10", "program": "dft", "energy_above_hull_meV_per_atom": 0, "magnetic_order": "none"}, "notes_on_the_results": {"notes": ["Without the coupling, neither edge is a threefold level that lies clear of the other bands, so no split-off energy is given.", "The remaining notes are on the crystal's structure and ground state.", "The crystal's relaxation moved far from the starting structure."]}, "run_times": {"this_property": ["r²SCAN single point, 2 runs (11 atoms): 9 s (80 k-points) and 13 s (243 k-points) on 4 vCPUs (Intel Xeon).", "r²SCAN single point with band energies, 3 runs (11 atoms, 80 k-points): from 8 s (bands at 12 k-points) to 20 s (bands at 70 k-points) on 4 vCPUs (Intel Xeon), summing to 39 s.", "r²SCAN+SOC single point with band energies (11 atoms, 80 k-points, with a search for the band edges over many further k-points): 10 s on 16 vCPUs (Intel Xeon).", "Together these used 6.7 vCPU-minutes."]}}